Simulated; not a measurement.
{"subject": "A step of wet etching: the Sn–O bond of Sn(OH)₃–OGa(OH)₂(H₂O), attacked in water by H₂O₂, keeping its O–O bond, with 3 further water molecules", "context": "The cluster is a free molecule that stands for one site of an oxide of In, Ga, Zn or Sn, such as IGZO or ITO, with no lattice to hold it. A metal starts with at most four neighbours here, fewer than it has in many solids, and so may react far more easily than its film. Its levels include its uptake of water, which is taken to be fast, so they aren't like for like with a nonmetal's. It can take up only the case's own few waters, which it shares with any second metal, so it may still have too few. The etchant is met in peroxide baths. Clusters and etchants are crossed systematically, so this needn't be a workable etch, and one step's rate isn't a film's etch rate.", "cluster_smiles": "[OH][Ga]([OH])(<-[OH2])[O:2][Sn:1]([OH])([OH])[OH]", "etchant_smiles": "[OH:3]O", "numbered_atoms": "1 is the centre, 2 leaves it, and 3 or an atom like it attacks. Protons on N, O, S and halogens are free to move, so the names are of the starting forms.", "total_charge": 0, "method": {"search": "A learned potential (OrbMol-v2), with a correction for the solvent that we fitted to DFT, searched at random for the complexes, intermediates and saddles, with protons passing directly or by way of the other molecules. It kept only paths on which the named etchant breaks the named bond, though a water may bind the centre too, and which leave the cluster's other bonds whole. So an attack by another of the molecules, on another bond or on a capping group may be faster. It also left out structures with a further bridge to a metal, which can be much lower. Most of that search ran on a quicker network that we taught to copy the potential, which then refined the lowest. A second search tried more of the waters on each metal, and other ways of sharing them and their protons, at the minima and saddles of the likelier paths, and a third did so again at those that then seemed to decide the barrier. DFT converged those that seemed clearly lower, and ωB97M-V chose among them. B3LYP-D4 binds each of a metal's ligands about 10 kJ/mol more weakly than ωB97M-V. That, and its liking for H₃O⁺, were then allowed for in choosing those forms, the paths and the side wells. All structures are closed shells, so no path by way of radicals, or of the solid's own electrons and holes, was searched.", "structures_and_vibrations": "B3LYP-D4 in PySCF, in a C-PCM continuum of water with SMD's radii (but at least 2 Å for metals), then converged the lowest candidates, followed each saddle downhill to both its ends by relaxations in short steps, and gave the vibrations, by differences of its forces. Its basis is def2-SVP on H to F, and def2-TZVP on heavier atoms without the main groups' f functions, with diffuse functions on N, chalcogens and halogens. Every structure, vibration and energy here is from DFT or beyond. ", "energies": "Final energies are single points by PySCF, in the def2-TZVPD basis with density fitting, in SMD's continuum of water at 25 °C, with SMD18's radii for Br and I and at least 2 Å for each metal. Elements past Kr have def2's scalar-relativistic core potentials, and there is no other relativity, no spin–orbit coupling and no counterpoise correction. The second continuum is C-PCM, with 1.2 times the van der Waals radii (1.32 Å for H, and at least 2.4 Å for metals) and no surface tensions. The values in a vacuum are on the same structures. There most ions with two or more negative charges don't bind their last electrons, which only the basis holds in. CCSD(T) is a composite estimate of its basis limit in a vacuum, with ωB97M-V's solvation energy added: Hartree–Fock in quadruple zeta, MP2's correlation extrapolated from triple and quadruple zeta (both by PySCF), and Psi4's DLPNO-CCSD(T) less its local MP2 in triple zeta, with its normal cut-offs, but for a tight one on pairs and looser ones on triples. The bases are jun-cc-pV(n+d)Z for H, B to F and Al to Cl, cc-pwCVnZ for the d block, and aug-cc-pwCVnZ less its highest diffuse shell for the heavier p block, with core potentials from Cu on. The d block's outer cores and the heavier p block's d shells are correlated, and other cores are frozen. On 14 small reactions of ours, the local approximation was 0.014 eV (0.6% of their mean size) from canonical CCSD(T) on average, and at most 0.04 eV (3%), and bound every complex a little too weakly.", "charges_and_bond_orders": "Charges, Wiberg's bond orders (both in intrinsic atomic orbitals) and frontier levels are ωB97M-V's in SMD. Atoms are numbered by their lines in that point's own structure, and angles are in degrees.", "free_energies": "A free energy adds to each method's energy the zero-point and thermal terms of a rigid rotor and harmonic oscillator, with Grimme's free-rotor entropy for soft modes, at 1 mol/L. Each state is the lowest arrangement that was found for it, with no symmetry number or entropy of conformers, so values are for one bond. Changes of conformer and of hydrogen bonds, the moves of protons away from an intermediate's centre or within the reactants' and products' complexes, and a metal's uptake of water are all taken to be fast.", "barriers_and_rates": "The barrier is the largest rise in free energy along the path, from the separate reactants, their complex, or any intermediate that is reached before that rise's top. B3LYP-D4, with estimated thermal terms, judges which minima off the path are so reached. But where such a minimum seemed deep enough to raise the barrier, and its way in lay within about 30 kJ/mol of that top, ωB97M-V at 25 °C settles it for all methods. Every method's barrier is along the path that is lowest by ωB97M-V, which needn't be its own lowest. Rates are Eyring's, with no tunnelling or recrossing. The continuum is that of pure water at 25 °C at every temperature, which is a rough stand-in for a hot or concentrated bath, and its own entropy is counted in the energy. Bringing molecules together costs a gas's entropy here, so a barrier from the separate reactants probably grows too fast with temperature, by roughly 15 kJ/mol in 100 K, and these rates give no reliable activation energy."}, "known_errors": "These calculations missed their check against measurements, in every method. On 31 measured rates of molecules in water, ωB97M-V's barriers are 13 kJ/mol (17%) off on average, which is over a hundredfold in rate. It orders 49 of 53 clearly different pairs of molecules' rates rightly, but its differences are about as far off as the measured ones are large. Against 19 etch rates of Si, Ge and their compounds, each taken as one site's barrier, it's 27 kJ/mol (30%) off, and orders only 16 of 21 clear pairs rightly, so it doesn't predict selectivities. Its 22 activation energies are 30 kJ/mol (51%) too low on average. No molecule tested an oxidation, fluoride's attack on Si, or any bond of Si or Ge but Si–O, and nothing tested HfO₂, ZrO₂, a low-k film or any III–V compound but AlN. For metals, ωB97M-V's barriers are 15 kJ/mol (29%) too low on average for eight exchanges on dissolved Al and Ga. Against nine etch rates of metals' oxides they are 44 (54%) too low, and order only 8 of 14 clear pairs rightly. In our own tests, three new searches in place of the one, with an earlier and less thorough way of following them up, moved 102 barriers by 4 kJ/mol (6%) on average, 13 of them by over 10, and by at most 26. Converging and vibrating the structures again in a triple-zeta basis on every atom moved 21 smaller cases' barriers by 1.2 kJ/mol (1.4%) on average, and by at most 4. The forces leave out the grid's response. Adding it, on a finer grid, moved 34 structures' free energies by 0.3 kJ/mol on average (0.4% of a typical barrier), and by at most 3.", "separate_reactants": {"about": "The zero of every level is the cluster alone at 1 mol/L, and the etchant together with its waters at 1 mol/L, each in the continuum. Its metal has taken up no more water there, so the other levels include any that it then binds.", "cluster": {"centre": "Sn6", "centre's_charge": 2.03, "centre's_neighbours": [{"atoms": "Sn6–O5", "group": "O(Ga), which leaves", "length_ang": 1.947, "bond_order": 0.76, "charge": -1.02, "hydrogen_bonds_accepted": 0}, {"atoms": "Sn6–O7", "group": "OH", "length_ang": 1.979, "bond_order": 0.71, "charge": -0.91, "hydrogen_bonds_accepted": 0, "angle_from_the_leaving_atom": 117}, {"atoms": "Sn6–O8", "group": "OH", "length_ang": 1.977, "bond_order": 0.72, "charge": -0.91, "hydrogen_bonds_accepted": 0, "angle_from_the_leaving_atom": 114}, {"atoms": "Sn6–O9", "group": "OH", "length_ang": 2.014, "bond_order": 0.6, "charge": -0.88, "hydrogen_bonds_accepted": 1, "angle_from_the_leaving_atom": 103}], "highest_filled_eV": -10.922, "lowest_empty_eV": -0.224}, "etchant_with_its_waters": {"molecules": "H₂O₂ + 3 H₂O", "highest_filled_eV": -10.452}}, "mechanism": "binding first: the metal takes a new group, beside its waters or in place of one, and the bond breaks afterwards", "lowest_path_found": [{"point": "the reactants' complex", "molecules": "GaSnH₁₃O₁₀ + H₂O₂", "free_energy_at_25_C_kJ_per_mol": {"ωB97M-V": -64.7, "PBE0-D3(BJ)": -52.2, "r²SCAN-D4": -78.7, "LC-ωPBE-D3(BJ)": -56.9, "ωB97M-V in C-PCM": -72.4}, "energy_without_thermal_terms_by_ωB97M-V_kJ_per_mol": -147.2, "centre": "Sn6", "centre's_charge": 1.96, "centre's_neighbours": [{"atoms": "Sn6–O5", "group": "OH(Ga), which leaves", "length_ang": 2.169, "bond_order": 0.36, "charge": -0.83, "hydrogen_bonds_accepted": 0}, {"atoms": "Sn6–O7", "group": "OH", "length_ang": 2.058, "bond_order": 0.53, "charge": -0.89, "hydrogen_bonds_accepted": 1, "angle_from_the_leaving_atom": 82}, {"atoms": "Sn6–O8", "group": "OH", "length_ang": 2.038, "bond_order": 0.59, "charge": -0.97, "hydrogen_bonds_accepted": 0, "angle_from_the_leaving_atom": 170}, {"atoms": "Sn6–O12", "group": "OH₂", "length_ang": 2.263, "bond_order": 0.29, "charge": -0.72, "hydrogen_bonds_accepted": 0, "angle_from_the_leaving_atom": 88}, {"atoms": "Sn6–O13", "group": "OH", "length_ang": 2.056, "bond_order": 0.53, "charge": -0.89, "hydrogen_bonds_accepted": 1, "angle_from_the_leaving_atom": 84}, {"atoms": "Sn6–O14", "group": "OH", "length_ang": 2.032, "bond_order": 0.59, "charge": -0.97, "hydrogen_bonds_accepted": 0, "angle_from_the_leaving_atom": 91}]}, {"point": "saddle 1", "what": "Between the two ends of its descents, Sn6–O11 forms.", "unstable_mode_per_cm": "84i", "that_mode_mostly_changes": ["Sn6–O11"], "free_energy_at_25_C_kJ_per_mol": {"ωB97M-V": -39.1, "PBE0-D3(BJ)": -27.7, "r²SCAN-D4": -51.1, "LC-ωPBE-D3(BJ)": -29.8, "ωB97M-V in C-PCM": -51.8}, "energy_without_thermal_terms_by_ωB97M-V_kJ_per_mol": -122.4, "centre": "Sn6", "centre's_charge": 1.97, "centre's_neighbours": [{"atoms": "Sn6–O5", "group": "OH(Ga), which leaves", "length_ang": 2.142, "bond_order": 0.39, "charge": -0.83, "hydrogen_bonds_accepted": 0}, {"atoms": "Sn6–O7", "group": "OH", "length_ang": 2.023, "bond_order": 0.59, "charge": -0.89, "hydrogen_bonds_accepted": 1, "angle_from_the_leaving_atom": 88}, {"atoms": "Sn6–O8", "group": "OH", "length_ang": 2.025, "bond_order": 0.6, "charge": -0.89, "hydrogen_bonds_accepted": 1, "angle_from_the_leaving_atom": 81}, {"atoms": "Sn6–O9", "group": "OH", "length_ang": 2.011, "bond_order": 0.62, "charge": -0.9, "hydrogen_bonds_accepted": 1, "angle_from_the_leaving_atom": 86}, {"atoms": "Sn6–O11", "group": "OH(O)", "length_ang": 3.234, "bond_order": 0.04, "charge": -0.44, "hydrogen_bonds_accepted": 0, "angle_from_the_leaving_atom": 74}, {"atoms": "Sn6–O14", "group": "OH", "length_ang": 2.029, "bond_order": 0.62, "charge": -0.95, "hydrogen_bonds_accepted": 0, "angle_from_the_leaving_atom": 170}]}, {"point": "intermediate 1", "what": "an intermediate with the bond whole, and a new group other than water on the metal", "molecules": "GaSnH₁₃O₁₁ + H₂O", "free_energy_at_25_C_kJ_per_mol": {"ωB97M-V": -64.1, "PBE0-D3(BJ)": -53.7, "r²SCAN-D4": -80.7, "LC-ωPBE-D3(BJ)": -57.3, "ωB97M-V in C-PCM": -74.2}, "energy_without_thermal_terms_by_ωB97M-V_kJ_per_mol": -139.4, "centre": "Sn6", "centre's_charge": 1.95, "centre's_neighbours": [{"atoms": "Sn6–O5", "group": "OH(Ga), which leaves", "length_ang": 2.162, "bond_order": 0.38, "charge": -0.83, "hydrogen_bonds_accepted": 0}, {"atoms": "Sn6–O7", "group": "OH", "length_ang": 2.02, "bond_order": 0.61, "charge": -0.96, "hydrogen_bonds_accepted": 0, "angle_from_the_leaving_atom": 91}, {"atoms": "Sn6–O8", "group": "OH", "length_ang": 2.067, "bond_order": 0.51, "charge": -0.87, "hydrogen_bonds_accepted": 2, "angle_from_the_leaving_atom": 85}, {"atoms": "Sn6–O9", "group": "OH", "length_ang": 2.044, "bond_order": 0.55, "charge": -0.88, "hydrogen_bonds_accepted": 1, "angle_from_the_leaving_atom": 84}, {"atoms": "Sn6–O11", "group": "OH(O)", "length_ang": 2.371, "bond_order": 0.24, "charge": -0.4, "hydrogen_bonds_accepted": 0, "angle_from_the_leaving_atom": 86}, {"atoms": "Sn6–O14", "group": "OH", "length_ang": 2.027, "bond_order": 0.61, "charge": -0.96, "hydrogen_bonds_accepted": 0, "angle_from_the_leaving_atom": 173}]}, {"point": "saddle 2", "what": "Between the two ends of its descents, H23 moves from O11 to O1.", "unstable_mode_per_cm": "531i", "that_mode_mostly_changes": ["O11–H23", "O1–H23"], "free_energy_at_25_C_kJ_per_mol": {"ωB97M-V": -54.7, "PBE0-D3(BJ)": -43.6, "r²SCAN-D4": -76.3, "LC-ωPBE-D3(BJ)": -45.9, "ωB97M-V in C-PCM": -67.7}, "energy_without_thermal_terms_by_ωB97M-V_kJ_per_mol": -128.2, "centre": "Sn6", "centre's_charge": 1.93, "centre's_neighbours": [{"atoms": "Sn6–O5", "group": "OH(Ga), which leaves", "length_ang": 2.174, "bond_order": 0.36, "charge": -0.84, "hydrogen_bonds_accepted": 0}, {"atoms": "Sn6–O7", "group": "OH", "length_ang": 2.057, "bond_order": 0.53, "charge": -0.89, "hydrogen_bonds_accepted": 1, "angle_from_the_leaving_atom": 82}, {"atoms": "Sn6–O8", "group": "OH", "length_ang": 2.086, "bond_order": 0.49, "charge": -0.88, "hydrogen_bonds_accepted": 2, "angle_from_the_leaving_atom": 84}, {"atoms": "Sn6–O9", "group": "OH", "length_ang": 2.026, "bond_order": 0.6, "charge": -0.97, "hydrogen_bonds_accepted": 0, "angle_from_the_leaving_atom": 91}, {"atoms": "Sn6–O11", "group": "O(O)", "length_ang": 2.259, "bond_order": 0.32, "charge": -0.47, "hydrogen_bonds_accepted": 1, "angle_from_the_leaving_atom": 86}, {"atoms": "Sn6–O14", "group": "OH", "length_ang": 2.036, "bond_order": 0.59, "charge": -0.97, "hydrogen_bonds_accepted": 0, "angle_from_the_leaving_atom": 174}], "other_changing_bonds": [{"atoms": "O1–H23", "length_ang": 1.171, "bond_order": 0.45}, {"atoms": "O11–H23", "length_ang": 1.249, "bond_order": 0.38}]}, {"point": "intermediate 2", "what": "an intermediate with the bond whole, and a new group other than water on the metal", "molecules": "GaSnH₁₁O₁₀ + 2 H₂O", "free_energy_at_25_C_kJ_per_mol": {"ωB97M-V": -63.2, "PBE0-D3(BJ)": -56.8, "r²SCAN-D4": -79.9, "LC-ωPBE-D3(BJ)": -57.8, "ωB97M-V in C-PCM": -83.1}, "energy_without_thermal_terms_by_ωB97M-V_kJ_per_mol": -135.3, "centre": "Sn6", "centre's_charge": 1.96, "centre's_neighbours": [{"atoms": "Sn6–O5", "group": "OH(Ga), which leaves", "length_ang": 2.115, "bond_order": 0.41, "charge": -0.84, "hydrogen_bonds_accepted": 0}, {"atoms": "Sn6–O7", "group": "OH", "length_ang": 2.025, "bond_order": 0.59, "charge": -0.91, "hydrogen_bonds_accepted": 1, "angle_from_the_leaving_atom": 86}, {"atoms": "Sn6–O8", "group": "OH₂", "length_ang": 2.19, "bond_order": 0.35, "charge": -0.73, "hydrogen_bonds_accepted": 0, "angle_from_the_leaving_atom": 83}, {"atoms": "Sn6–O9", "group": "OH₂", "length_ang": 2.186, "bond_order": 0.35, "charge": -0.73, "hydrogen_bonds_accepted": 0, "angle_from_the_leaving_atom": 88}, {"atoms": "Sn6–O11", "group": "O(O)", "length_ang": 2.082, "bond_order": 0.52, "charge": -0.58, "hydrogen_bonds_accepted": 0, "angle_from_the_leaving_atom": 88}, {"atoms": "Sn6–O14", "group": "OH", "length_ang": 2.021, "bond_order": 0.63, "charge": -0.95, "hydrogen_bonds_accepted": 0, "angle_from_the_leaving_atom": 175}]}, {"point": "saddle 3", "what": "Between the two ends of its descents, H19 moves from O9 to O12 and H29 moves from O12 to O5.", "unstable_mode_per_cm": "655i", "that_mode_mostly_changes": ["O5–H29", "O12–H29"], "free_energy_at_25_C_kJ_per_mol": {"ωB97M-V": -11.0, "PBE0-D3(BJ)": -12.6, "r²SCAN-D4": -39.3, "LC-ωPBE-D3(BJ)": -9.6, "ωB97M-V in C-PCM": -16.7}, "energy_without_thermal_terms_by_ωB97M-V_kJ_per_mol": -77.4, "centre": "Sn6", "centre's_charge": 1.94, "centre's_neighbours": [{"atoms": "Sn6–O5", "group": "OH(Ga), which leaves", "length_ang": 2.42, "bond_order": 0.22, "charge": -0.75, "hydrogen_bonds_accepted": 1}, {"atoms": "Sn6–O7", "group": "OH", "length_ang": 2.029, "bond_order": 0.58, "charge": -0.9, "hydrogen_bonds_accepted": 1, "angle_from_the_leaving_atom": 84}, {"atoms": "Sn6–O8", "group": "OH₂", "length_ang": 2.2, "bond_order": 0.34, "charge": -0.73, "hydrogen_bonds_accepted": 0, "angle_from_the_leaving_atom": 81}, {"atoms": "Sn6–O9", "group": "OH", "length_ang": 2.063, "bond_order": 0.54, "charge": -0.89, "hydrogen_bonds_accepted": 1, "angle_from_the_leaving_atom": 85}, {"atoms": "Sn6–O11", "group": "O(O)", "length_ang": 2.061, "bond_order": 0.55, "charge": -0.57, "hydrogen_bonds_accepted": 0, "angle_from_the_leaving_atom": 84}, {"atoms": "Sn6–O14", "group": "OH", "length_ang": 2.023, "bond_order": 0.62, "charge": -0.96, "hydrogen_bonds_accepted": 0, "angle_from_the_leaving_atom": 174}], "other_changing_bonds": [{"atoms": "O5–H29", "length_ang": 1.23, "bond_order": 0.4}, {"atoms": "O9–H19", "length_ang": 1.561, "bond_order": 0.18}, {"atoms": "O12–H19", "length_ang": 1.026, "bond_order": 0.66}, {"atoms": "O12–H29", "length_ang": 1.193, "bond_order": 0.43}]}, {"point": "intermediate 3", "what": "an intermediate with the bond whole, and a new group other than water on the metal", "molecules": "GaSnH₁₁O₁₀ + 2 H₂O", "free_energy_at_25_C_kJ_per_mol": {"ωB97M-V": -15.5, "PBE0-D3(BJ)": -14.7, "r²SCAN-D4": -37.0, "LC-ωPBE-D3(BJ)": -11.3, "ωB97M-V in C-PCM": -23.0}, "energy_without_thermal_terms_by_ωB97M-V_kJ_per_mol": -88.9, "centre": "Sn6", "centre's_charge": 1.95, "centre's_neighbours": [{"atoms": "Sn6–O5", "group": "OH₂(Ga), which leaves", "length_ang": 2.715, "bond_order": 0.11, "charge": -0.7, "hydrogen_bonds_accepted": 0}, {"atoms": "Sn6–O7", "group": "OH", "length_ang": 2.022, "bond_order": 0.6, "charge": -0.89, "hydrogen_bonds_accepted": 1, "angle_from_the_leaving_atom": 80}, {"atoms": "Sn6–O8", "group": "OH₂", "length_ang": 2.189, "bond_order": 0.35, "charge": -0.72, "hydrogen_bonds_accepted": 0, "angle_from_the_leaving_atom": 76}, {"atoms": "Sn6–O9", "group": "OH", "length_ang": 2.037, "bond_order": 0.59, "charge": -0.9, "hydrogen_bonds_accepted": 1, "angle_from_the_leaving_atom": 83}, {"atoms": "Sn6–O11", "group": "O(O)", "length_ang": 2.06, "bond_order": 0.56, "charge": -0.56, "hydrogen_bonds_accepted": 0, "angle_from_the_leaving_atom": 82}, {"atoms": "Sn6–O14", "group": "OH", "length_ang": 2.01, "bond_order": 0.64, "charge": -0.95, "hydrogen_bonds_accepted": 0, "angle_from_the_leaving_atom": 170}]}, {"point": "saddle 4", "what": "Between the two ends of its descents, Sn6–O5 breaks.", "unstable_mode_per_cm": "73i", "that_mode_mostly_changes": ["O5–Sn6"], "free_energy_at_25_C_kJ_per_mol": {"ωB97M-V": -12.6, "PBE0-D3(BJ)": -16.0, "r²SCAN-D4": -34.7, "LC-ωPBE-D3(BJ)": -11.5, "ωB97M-V in C-PCM": -22.8}, "energy_without_thermal_terms_by_ωB97M-V_kJ_per_mol": -82.9, "centre": "Sn6", "centre's_charge": 1.96, "centre's_neighbours": [{"atoms": "Sn6–O5", "group": "OH₂(Ga), which leaves", "length_ang": 3.321, "bond_order": 0, "charge": -0.72, "hydrogen_bonds_accepted": 0}, {"atoms": "Sn6–O7", "group": "OH", "length_ang": 2.019, "bond_order": 0.61, "charge": -0.89, "hydrogen_bonds_accepted": 1, "angle_from_the_leaving_atom": 75}, {"atoms": "Sn6–O8", "group": "OH₂", "length_ang": 2.174, "bond_order": 0.37, "charge": -0.73, "hydrogen_bonds_accepted": 0, "angle_from_the_leaving_atom": 72}, {"atoms": "Sn6–O9", "group": "OH", "length_ang": 2.032, "bond_order": 0.6, "charge": -0.9, "hydrogen_bonds_accepted": 1, "angle_from_the_leaving_atom": 80}, {"atoms": "Sn6–O11", "group": "O(O)", "length_ang": 2.06, "bond_order": 0.57, "charge": -0.56, "hydrogen_bonds_accepted": 0, "angle_from_the_leaving_atom": 82}, {"atoms": "Sn6–O14", "group": "OH", "length_ang": 1.998, "bond_order": 0.67, "charge": -0.94, "hydrogen_bonds_accepted": 0, "angle_from_the_leaving_atom": 169}]}, {"point": "the products' complex", "molecules": "SnH₈O₇ + GaH₇O₅", "free_energy_at_25_C_kJ_per_mol": {"ωB97M-V": -43.1, "PBE0-D3(BJ)": -29.5, "r²SCAN-D4": -59.9, "LC-ωPBE-D3(BJ)": -34.2, "ωB97M-V in C-PCM": -46.5}, "energy_without_thermal_terms_by_ωB97M-V_kJ_per_mol": -118.8, "centre": "Sn6", "centre's_charge": 1.94, "centre's_neighbours": [{"atoms": "Sn6–O5", "group": "OH₂(Ga), which leaves", "length_ang": 5.901, "bond_order": 0, "charge": -0.69, "hydrogen_bonds_accepted": 0}, {"atoms": "Sn6–O7", "group": "OH", "length_ang": 2.025, "bond_order": 0.6, "charge": -0.97, "hydrogen_bonds_accepted": 0}, {"atoms": "Sn6–O8", "group": "OH₂", "length_ang": 2.218, "bond_order": 0.32, "charge": -0.72, "hydrogen_bonds_accepted": 0}, {"atoms": "Sn6–O9", "group": "OH", "length_ang": 2.034, "bond_order": 0.59, "charge": -0.97, "hydrogen_bonds_accepted": 0}, {"atoms": "Sn6–O11", "group": "O(O)", "length_ang": 2.116, "bond_order": 0.46, "charge": -0.53, "hydrogen_bonds_accepted": 1}, {"atoms": "Sn6–O12", "group": "OH₂", "length_ang": 2.213, "bond_order": 0.33, "charge": -0.74, "hydrogen_bonds_accepted": 0}, {"atoms": "Sn6–O14", "group": "OH", "length_ang": 2.033, "bond_order": 0.59, "charge": -0.97, "hydrogen_bonds_accepted": 0}]}], "barrier": {"at_25_C_kJ_per_mol": {"ωB97M-V": 53.7, "PBE0-D3(BJ)": 44.2, "r²SCAN-D4": 45.9, "LC-ωPBE-D3(BJ)": 48.2, "ωB97M-V in C-PCM": 66.4}, "range_over_the_methods_kJ_per_mol": 22.2, "that_range_as_percent_of_ωB97M-V's_barrier": 41, "by_ωB97M-V_it_runs": "from the reactants' complex to saddle 3", "its_parts_by_ωB97M-V_kJ_per_mol": {"energy_in_a_vacuum": 38.8, "the_continuum": 30.9, "zero_point_energy": -15.3, "thermal_enthalpy": -0.4, "minus_T_times_entropy": -0.5}, "the_same_rise_by_the_structures'_B3LYP-D4_kJ_per_mol": 34.5}, "rates": [{"celsius": 25, "barrier_by_ωB97M-V_kJ_per_mol": 53.7, "log10_of_the_rate_per_second_with_1_mol_per_L_of_etchant": {"ωB97M-V": 3.4, "PBE0-D3(BJ)": 5.0, "r²SCAN-D4": 4.7, "LC-ωPBE-D3(BJ)": 4.3, "ωB97M-V in C-PCM": 1.2}}, {"celsius": 80, "barrier_by_ωB97M-V_kJ_per_mol": 54.0, "log10_of_the_rate_per_second_with_1_mol_per_L_of_etchant": {"ωB97M-V": 4.9, "PBE0-D3(BJ)": 6.2, "r²SCAN-D4": 6.0, "LC-ωPBE-D3(BJ)": 5.6, "ωB97M-V in C-PCM": 2.9}}], "another_path": {"mechanism": "binding first: the metal takes a new group, beside its waters or in place of one, and the bond breaks afterwards", "points": ["the reactants' complex", "saddle 1", "intermediate 1", "saddle 2", "intermediate 2", {"point": "saddle 5", "what": "Between the two ends of its descents, Sn6–O5 breaks, H19 moves from O9 to O12 and H29 moves from O12 to O5.", "unstable_mode_per_cm": "150i", "that_mode_mostly_changes": ["O5–Sn6"], "free_energy_at_25_C_kJ_per_mol": {"ωB97M-V": -8.3, "PBE0-D3(BJ)": -10.3, "r²SCAN-D4": -29.1, "LC-ωPBE-D3(BJ)": -5.6, "ωB97M-V in C-PCM": -18.0}, "energy_without_thermal_terms_by_ωB97M-V_kJ_per_mol": -76.7, "centre": "Sn6", "centre's_charge": 1.95, "centre's_neighbours": [{"atoms": "Sn6–O5", "group": "OH₂(Ga), which leaves", "length_ang": 3.12, "bond_order": 0.04, "charge": -0.71, "hydrogen_bonds_accepted": 0}, {"atoms": "Sn6–O7", "group": "OH", "length_ang": 2.006, "bond_order": 0.64, "charge": -0.93, "hydrogen_bonds_accepted": 0, "angle_from_the_leaving_atom": 66}, {"atoms": "Sn6–O8", "group": "OH₂", "length_ang": 2.207, "bond_order": 0.34, "charge": -0.73, "hydrogen_bonds_accepted": 0, "angle_from_the_leaving_atom": 77}, {"atoms": "Sn6–O9", "group": "OH", "length_ang": 2.037, "bond_order": 0.59, "charge": -0.9, "hydrogen_bonds_accepted": 1, "angle_from_the_leaving_atom": 83}, {"atoms": "Sn6–O11", "group": "O(O)", "length_ang": 2.055, "bond_order": 0.57, "charge": -0.56, "hydrogen_bonds_accepted": 0, "angle_from_the_leaving_atom": 83}, {"atoms": "Sn6–O14", "group": "OH", "length_ang": 1.998, "bond_order": 0.67, "charge": -0.94, "hydrogen_bonds_accepted": 0, "angle_from_the_leaving_atom": 166}], "other_changing_bonds": [{"atoms": "O5–H29", "length_ang": 1.057, "bond_order": 0.59}, {"atoms": "O12–H29", "length_ang": 1.436, "bond_order": 0.24}]}, "the products' complex"], "barrier_at_25_C_kJ_per_mol": {"ωB97M-V": 56.4, "PBE0-D3(BJ)": 46.5, "r²SCAN-D4": 51.6, "LC-ωPBE-D3(BJ)": 52.3, "ωB97M-V in C-PCM": 65.1}}, "net_reaction": {"about": "That bond's reaction with the neutral reagent, between separate molecules in the continuum with no explicit water, each at 1 mol/L but for water, which is pure. Against eight measured equilibria, ωB97M-V's net reactions are 28 kJ/mol (109%) too favourable for the four in which HF replaces a borate's OH, and 6 (47%) off on average for the rest.", "smiles": "OO + [OH][Ga]([OH])(<-[OH2])[O][Sn]([OH])([OH])[OH] >> O[O][Sn]([OH])([OH])[OH] + [OH][Ga]([OH])([OH])<-[OH2]", "free_energy_at_25_C_kJ_per_mol": {"ωB97M-V": 18.3, "PBE0-D3(BJ)": 21.0, "r²SCAN-D4": 17.4, "LC-ωPBE-D3(BJ)": 21.9, "CCSD(T)": 19.5, "ωB97M-V in C-PCM": 23.4}, "energy_without_thermal_terms_by_ωB97M-V_kJ_per_mol": 40.0}, "other_saddles_or_held_points": {"about": "These are the structures' own B3LYP-D4 energies, with no thermal terms, above the reactants' complex. None is on the paths above.", "list": [{"between": ["an intermediate with the bond whole, and a new group other than water on the metal", "an intermediate with the bond whole, and a new group other than water on the metal"], "is_a_saddle": true, "energy_kJ_per_mol": 45.5, "changing_bonds_ang": ["O–H 1.20", "Sn–O 2.26", "O–H 1.23"]}, {"between": ["intermediate 2", "a side reaction's product"], "is_a_saddle": true, "energy_kJ_per_mol": 47.5, "changing_bonds_ang": ["Ga–O 2.45"]}, {"between": ["the reactants' complex", "an intermediate with the bond whole, and a new group other than water on the metal"], "is_a_saddle": true, "energy_kJ_per_mol": 47.8, "changing_bonds_ang": ["Sn–O 3.12"]}, {"between": ["intermediate 2", "an intermediate with the bond whole, and a new group other than water on the metal"], "is_a_saddle": true, "energy_kJ_per_mol": 48.1, "changing_bonds_ang": ["O–H 1.63", "O–H 1.21", "O–H 1.21"]}, {"between": ["intermediate 2", "an intermediate with the bond whole, and a new group other than water on the metal"], "is_a_saddle": true, "energy_kJ_per_mol": 49.6, "changing_bonds_ang": ["O–H 1.17", "O–H 1.10", "O–H 1.26", "O–H 1.36"]}, {"between": ["intermediate 1", "an intermediate with the bond whole, and a new group other than water on the metal"], "is_a_saddle": true, "energy_kJ_per_mol": 62.1, "changing_bonds_ang": ["O–H 1.50", "O–H 1.50", "O–H 1.04", "O–H 1.22", "O–H 1.04", "O–H 1.20"]}, {"between": ["intermediate 3", "intermediate 1"], "is_a_saddle": true, "energy_kJ_per_mol": 69.7, "changing_bonds_ang": ["O–Sn 2.42", "O–H 1.23", "O–H 1.56", "O–H 1.02", "O–H 1.19"]}]}, "starts_in_the_search": 10630, "series": ["Sn(OH)₃ bound to a metal through O, in which what changes is the group that leaves", "Sn(OH)₃–OGa(OH)₂(H₂O) with each etchant"], "structures_ang": {"the separate cluster": ["O -2.381 1.336 1.273", "Ga -0.571 1.055 1.256", "O 0.352 1.972 2.545", "O -0.323 -0.885 1.705", "O 0.093 1.187 -0.459", "Sn 0.499 -0.240 -1.719", "O -0.702 -0.440 -3.279", "O 2.225 -0.021 -2.659", "O 0.503 -1.881 -0.553", "H -2.714 1.474 2.173", "H 1.310 1.914 2.405", "H 0.316 -1.042 2.421", "H -0.012 -1.418 0.903", "H -1.635 -0.501 -3.011", "H 2.954 0.146 -2.037", "H 0.086 -2.656 -0.966"], "the reactants' complex": ["O -0.688 -2.382 -1.594", "Ga -0.569 -1.812 0.433", "O -1.569 -3.262 0.951", "O 1.298 -1.695 0.262", "O -1.210 -0.077 -0.063", "Sn -0.337 1.883 0.258", "O -0.817 1.441 2.210", "O 0.775 3.542 0.662", "O -0.613 -1.123 2.381", "O 2.171 -0.946 -2.165", "O 0.894 -0.598 -2.739", "O 1.629 0.855 0.705", "O 0.244 1.692 -1.706", "O -2.132 2.763 -0.106", "H -0.170 -1.724 -2.145", "H -1.706 -3.874 0.214", "H 1.794 -2.303 0.829", "H -2.167 3.085 -1.020", "H 1.602 -0.149 0.588", "H -1.586 -2.411 -1.962", "H 0.155 -1.398 2.908", "H 1.917 -1.307 -1.268", "H -1.637 -0.097 -0.933", "H 0.198 4.321 0.699", "H -0.652 -0.104 2.423", "H -0.281 1.967 2.824", "H 0.872 2.393 -1.943", "H 0.675 0.308 -2.326", "H 1.912 1.013 1.621"], "saddle 1": ["O 2.597 0.012 -0.277", "Ga 1.293 -1.314 -0.432", "O 1.493 -3.059 -0.963", "O 1.839 -1.902 1.554", "O -0.400 -0.756 0.304", "Sn -1.293 1.189 0.376", "O -0.046 1.747 -1.116", "O -1.226 0.801 2.363", "O -2.846 0.354 -0.591", "O 1.394 0.565 2.723", "O 1.650 1.529 1.675", "O 0.671 -0.541 -2.219", "O -1.881 -1.240 -2.604", "O -1.998 3.051 0.766", "H 2.038 0.962 0.935", "H 1.260 -3.166 -1.897", "H 1.721 -1.095 2.117", "H 1.294 -2.599 1.954", "H 0.629 2.376 -0.814", "H -1.585 1.547 2.870", "H -3.531 1.009 -0.801", "H 0.392 0.582 2.743", "H 3.424 -0.353 0.071", "H 0.510 0.419 -1.989", "H -0.247 -0.873 -2.446", "H -2.244 -0.957 -3.457", "H -2.306 -0.651 -1.929", "H -2.000 3.591 -0.042", "H -0.603 -1.230 1.126"], "intermediate 1": ["O 2.323 -0.346 -0.233", "Ga 1.020 -1.437 -1.026", "O 1.277 -2.920 -2.083", "O 0.846 -2.579 0.710", "O -0.703 -0.640 -0.680", "Sn -1.261 1.419 -0.331", "O -3.168 1.030 -0.873", "O -1.334 0.887 1.665", "O -0.420 1.739 -2.166", "O 1.111 1.840 1.787", "O 0.988 1.725 0.355", "O 1.066 -0.272 -2.725", "O -0.457 -1.435 2.654", "O -1.529 3.404 -0.020", "H 1.581 0.896 0.132", "H 1.381 -3.732 -1.566", "H 0.421 -3.444 0.585", "H 0.359 -2.134 1.479", "H -3.267 0.112 -1.171", "H -2.042 1.347 2.143", "H -0.008 2.616 -2.219", "H 0.221 1.483 2.065", "H 2.680 -0.739 0.577", "H 1.963 -0.026 -2.999", "H 0.547 0.594 -2.583", "H -0.811 -0.569 2.311", "H 0.122 -1.201 3.395", "H -1.677 3.595 0.920", "H -1.231 -1.213 -0.101"], "saddle 2": ["O 2.284 0.920 -0.539", "Ga 1.612 -0.863 -0.800", "O 1.162 -0.289 -2.730", "O -0.475 -2.190 2.002", "O -0.265 -0.909 -0.454", "Sn -1.492 0.868 -0.201", "O -0.750 1.306 -2.069", "O -1.634 0.224 1.778", "O -3.105 -0.106 -0.943", "O 0.689 1.385 1.958", "O 0.378 1.841 0.611", "O 2.620 -2.340 -1.151", "O 1.937 -1.052 1.271", "O -2.458 2.638 0.084", "H 2.488 1.381 -1.368", "H 0.813 -1.010 -3.280", "H -1.037 -1.385 2.137", "H 1.287 -1.685 1.654", "H -0.615 2.258 -2.195", "H -2.387 0.635 2.232", "H -3.658 -0.450 -0.224", "H -0.173 0.931 2.195", "H 1.393 1.473 -0.017", "H -1.008 -2.956 2.261", "H 2.661 -2.526 -2.101", "H 0.399 0.381 -2.608", "H 1.670 -0.192 1.676", "H -1.882 3.262 0.553", "H -0.454 -1.548 0.269"], "intermediate 2": ["O -2.201 -1.605 -1.666", "Ga -0.942 -2.193 -0.415", "O -1.555 -3.274 0.933", "O 0.555 -2.880 -1.265", "O -0.410 -0.504 0.293", "Sn 0.082 1.260 -0.764", "O -0.720 2.254 0.808", "O -1.855 0.916 -1.728", "O 2.080 1.154 0.116", "O 2.014 -0.730 -1.777", "O 0.896 0.058 -2.256", "O 2.142 0.564 2.656", "O -0.572 0.519 2.821", "O 0.377 2.971 -1.797", "H -2.149 -2.075 -2.511", "H -2.448 -3.023 1.211", "H 0.986 -3.579 -0.750", "H 0.883 2.794 -2.607", "H 2.536 1.267 3.195", "H -2.063 -0.095 -1.809", "H 2.472 0.382 -0.360", "H 1.566 -1.602 -1.552", "H -0.540 -0.365 1.261", "H -1.948 1.314 -2.610", "H 2.119 0.940 1.109", "H -0.476 3.193 0.803", "H -1.274 0.472 3.487", "H -0.741 1.325 2.267", "H 1.187 0.541 2.907"], "saddle 3": ["O -1.441 -2.998 1.529", "Ga -0.879 -2.022 0.082", "O 0.526 -2.814 -0.813", "O -2.234 -1.363 -1.014", "O 0.008 -0.396 0.682", "Sn 0.363 1.470 -0.818", "O -0.297 2.583 0.745", "O -1.773 1.131 -1.220", "O 2.306 1.427 -0.126", "O 1.702 -0.819 -2.103", "O 0.518 -0.005 -2.249", "O 2.295 -0.598 1.410", "O -1.352 0.902 2.529", "O 0.457 3.036 -2.095", "H -2.251 -2.632 1.913", "H 0.249 -3.543 -1.388", "H -3.118 -1.600 -0.695", "H 0.690 2.738 -2.988", "H 2.537 0.203 0.815", "H -2.362 1.643 -0.641", "H 2.935 1.376 -0.865", "H 1.329 -1.629 -1.646", "H -0.507 -0.015 1.461", "H -2.051 0.139 -1.141", "H 2.727 -1.380 1.027", "H 0.421 3.146 1.079", "H -0.923 0.941 3.397", "H -1.011 1.688 2.024", "H 1.141 -0.610 1.111"], "intermediate 3": ["O 0.523 -2.678 -0.935", "Ga -0.856 -2.065 0.124", "O -2.303 -1.289 -0.747", "O -1.449 -3.129 1.491", "O 0.009 -0.456 0.814", "Sn 0.257 1.598 -0.943", "O -0.043 2.632 0.769", "O -1.898 1.221 -0.859", "O 2.248 1.304 -0.633", "O 1.315 -0.671 -2.461", "O 0.085 0.072 -2.316", "O 2.485 -0.356 1.464", "O -1.281 1.008 2.495", "O 0.119 3.183 -2.171", "H 0.299 -3.488 -1.418", "H -3.153 -1.552 -0.361", "H -0.750 -3.711 1.825", "H 0.162 2.907 -3.100", "H 2.576 0.298 0.717", "H -2.343 1.665 -0.118", "H 2.531 0.678 -1.326", "H 1.103 -1.488 -1.917", "H -0.513 0.004 1.558", "H -2.137 0.214 -0.801", "H 3.019 -1.123 1.205", "H 0.798 2.966 1.120", "H -0.910 1.040 3.390", "H -0.866 1.765 2.000", "H 0.975 -0.550 1.136"], "saddle 4": ["O -1.104 -3.578 1.486", "Ga -0.639 -2.243 0.316", "O 0.824 -2.693 -0.714", "O -2.077 -1.516 -0.625", "O 0.052 -0.701 1.216", "Sn 0.240 1.562 -1.207", "O -0.105 2.634 0.469", "O -1.839 0.966 -0.980", "O 2.214 1.319 -0.795", "O 1.439 -0.809 -2.449", "O 0.168 -0.128 -2.382", "O 2.534 -0.058 1.480", "O -1.408 1.159 2.277", "O -0.001 3.033 -2.538", "H -1.996 -3.446 1.842", "H 0.737 -3.567 -1.123", "H -2.935 -1.782 -0.262", "H 0.088 2.701 -3.446", "H 2.701 0.519 2.241", "H -2.307 1.433 -0.267", "H 2.521 0.613 -1.396", "H 1.280 -1.567 -1.807", "H -0.538 -0.041 1.702", "H -1.981 -0.060 -0.822", "H 2.508 0.543 0.684", "H 0.725 2.982 0.834", "H -1.173 1.400 3.185", "H -0.962 1.830 1.693", "H 1.032 -0.506 1.389"], "the products' complex": ["O -3.088 -0.341 -2.539", "Ga -1.961 -0.157 -1.097", "O -1.013 -1.584 -0.315", "O -1.668 1.474 -0.229", "O -3.611 -0.636 0.262", "Sn 2.164 0.355 0.960", "O 2.211 1.141 2.826", "O 0.254 -0.524 1.668", "O 3.149 -1.357 1.447", "O 1.575 -1.830 -0.989", "O 1.721 -0.391 -0.971", "O 0.751 1.958 0.388", "O -0.370 0.222 -2.328", "O 3.652 1.545 0.250", "H -3.989 -0.573 -2.270", "H -1.573 -2.337 -0.073", "H -2.244 1.599 0.539", "H 4.018 1.183 -0.572", "H 1.098 2.523 -0.323", "H 0.396 -1.168 2.382", "H 2.926 -2.026 0.778", "H 0.604 -1.930 -0.788", "H -4.343 0.004 0.256", "H -0.283 -0.999 0.943", "H -0.231 1.736 0.142", "H 3.050 1.607 2.964", "H -0.356 1.125 -2.684", "H 0.502 0.088 -1.820", "H -3.340 -0.709 1.192"], "saddle 5": ["O 0.126 -2.218 -0.571", "Ga -1.243 -1.669 0.557", "O -2.669 -0.849 -0.298", "O -1.857 -2.885 1.780", "O -0.332 -0.192 1.391", "Sn -0.160 2.088 -0.733", "O -0.462 2.728 1.144", "O -2.321 1.645 -0.673", "O 1.845 1.813 -0.495", "O 0.861 -0.235 -2.206", "O -0.355 0.525 -2.053", "O 2.129 0.110 1.593", "O 2.641 -2.313 0.472", "O -0.376 3.766 -1.796", "H -0.098 -3.024 -1.060", "H -3.527 -1.103 0.076", "H -1.144 -3.450 2.114", "H -0.443 3.573 -2.746", "H 2.174 0.778 0.859", "H -2.806 2.157 -0.004", "H 2.120 1.189 -1.192", "H 0.663 -1.021 -1.620", "H -0.801 0.527 1.847", "H -2.523 0.646 -0.499", "H 2.466 -0.736 1.200", "H 0.387 2.904 1.581", "H 1.738 -2.343 0.064", "H 3.257 -2.313 -0.276", "H 0.710 -0.100 1.541"]}, "run_times": ["search by a learned potential (OrbMol-v2) plus a model of solvation (29 atoms): 1,202 s on 32 vCPUs (AMD EPYC).", "convergence of saddles, with the descents to their ends, by B3LYP-D4 in C-PCM water, in PySCF, 16 runs (29 atoms): 318 to 7,808 s each on 16 vCPUs (AMD EPYC, Intel Xeon).", "relaxation of the lowest candidates by B3LYP-D4 in C-PCM water, in PySCF, 11 runs (29 atoms): 97 to 984 s each on 16 vCPUs (AMD EPYC, Intel Xeon).", "search by a learned potential (OrbMol-v2) plus a model of solvation, 5 runs (13 to 29 atoms): 121 to 2,890 s each on 16 vCPUs (AMD EPYC, Intel Xeon).", "vibrations by B3LYP-D4 in C-PCM water, in PySCF, 15 runs (29 atoms): 722 to 1,321 s each on 32 vCPUs (AMD EPYC, Intel Xeon).", "def2-TZVPD single points in PySCF, in four functionals in SMD water, and in ωB97M-V also in C-PCM and a vacuum, 21 runs (29 atoms): 755 to 1,191 s each on 8 vCPUs (AMD EPYC, Intel Xeon).", "relaxation of the lowest candidates by B3LYP-D4 in C-PCM water, in PySCF (16 atoms): 330 s on 8 vCPUs (AMD EPYC).", "vibrations by B3LYP-D4 in C-PCM water, in PySCF (16 atoms): 358 s on 16 vCPUs (Intel Xeon).", "relaxation of the lowest candidates by B3LYP-D4 in C-PCM water, in PySCF, 4 runs (4 to 13 atoms): 19 to 162 s each on 4 vCPUs (AMD EPYC).", "vibrations by B3LYP-D4 in C-PCM water, in PySCF, 4 runs (4 to 13 atoms): 13 to 184 s each on 4 vCPUs (AMD EPYC, Intel Xeon).", "search by a learned potential (OrbMol-v2) plus a model of solvation, 3 runs (4 to 10 atoms): 60 to 230 s each on 4 vCPUs (AMD EPYC).", "def2-TZVPD single points in PySCF, in four functionals in SMD water, and in ωB97M-V also in C-PCM and a vacuum, 5 runs (4 to 16 atoms): 22 to 539 s each on 4 vCPUs (AMD EPYC, Intel Xeon)."]}